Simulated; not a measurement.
{"formula": "C18H26MgN8O10S2", "space_group": "P-1", "property": "orbital make-up of the electronic states", "method": {"name": "r²SCAN+rVV10, with Löwdin's projections of the states", "program": "our DFT code", "known_error": "In our tests on 61 crystals, our DFT code and VASP agreed within 0.05 eV on a centre and 1 point on a share nine times in ten, but another choice of orbitals often changes a share by 10 to 60% of itself, and typically moves a centre by 0.1 eV, or by 0.3 for an early metal's d and 0.7 for a metal's p."}, "notes": ["Our DFT code projects the states on free atoms' orbitals, made orthogonal by Löwdin's method, and our own script averages over energy, so counts and shares are approximate.", "A shell's centre is the mean energy of the middle 80% of its filled states, over all its element's atoms, and its marks are the means around their 10% and 90% points. Its count includes its share of the bonds, so a formally empty shell has one too.", "Energies are from the valence-band top, and states are counted down to −12 eV. A shell may have gaps between its marks, so its centre is a mean and needn't be a level. Weight in a distant band can pull a mark far out, and the centre too.", "The shares of the highest filled and the lowest empty state are means over any states that are degenerate with them. Those within 0.3 eV can differ, since a flatter band nearby can outweigh that state.", "The rest of the states lies in shells that aren't named, such as most elements' outer s, or in no orbital, as between the atoms. Most metals' empty p shells aren't projected on, so their neighbours' counts and shares take in part of that weight.", "The remaining notes are on the crystal's structure and ground state.", "In a crystal of molecules, the gap in r²SCAN+rVV10 was typically 35 to 45% narrower than by G₀W₀ in our tests."], "caution": "Some of these results are doubtful; see the notes after them.", "values": {"filled_shells": {"C 2p": {"electrons_per_atom": 2.7, "centre_eV": -4.7, "lower_mark_eV": -9.3, "upper_mark_eV": -0.8}, "O 2p": {"electrons_per_atom": 5.0, "centre_eV": -3.43, "lower_mark_eV": -7.5, "upper_mark_eV": -0.8}, "N 2p": {"electrons_per_atom": 3.1, "centre_eV": -4.72, "lower_mark_eV": -10.5, "upper_mark_eV": -1.4}, "H 1s": {"electrons_per_atom": 0.5, "centre_eV": -5.92, "lower_mark_eV": -8.8, "upper_mark_eV": -2.9}, "S 3p": {"electrons_per_atom": 3.8, "centre_eV": -2.66, "lower_mark_eV": -6.4, "upper_mark_eV": 0.0}}, "shares_within_0.3_eV_of_the_valence_band_top_percent": {"S 3p": 48, "C 2p": 24, "N 2p": 20, "O 2p": 4, "H 1s": 3, "the rest": 1}, "shares_within_0.3_eV_of_the_conduction_band_bottom_percent": {"N 2p": 48, "C 2p": 44, "S 3p": 2, "H 1s": 1, "the rest": 5}, "shares_of_the_highest_filled_state_percent": {"C 2p": 40, "S 3p": 40, "N 2p": 14, "O 2p": 3, "H 1s": 2, "the rest": 1}, "shares_of_the_lowest_empty_state_percent": {"C 2p": 47, "N 2p": 44, "S 3p": 3, "H 1s": 1, "the rest": 5}}, "structure": {"cell": {"a": 6.712, "b": 7.385, "c": 13.131, "alpha": 90.93, "beta": 96.84, "gamma": 101.8}, "sites": [["Mg", "1a", 0, 0, 0], ["C", "2i", 0.0464, 0.4802, 0.7267], ["C", "2i", 0.1722, 0.8728, 0.4063], ["C", "2i", 0.1954, 0.6921, 0.4219], ["C", "2i", 0.2311, 1.0029, 0.4877], ["C", "2i", 0.2835, 0.6415, 0.5158], ["C", "2i", 0.3154, 0.954, 0.5823], ["C", "2i", 0.3445, 0.7744, 0.5953], ["C", "2i", 0.412, 0.4654, 0.8365], ["C", "2i", 0.4254, 0.6511, 0.1424], ["O", "2i", 0.062, 0.2759, 0.9733], ["O", "2i", 0.2247, 0.9427, 0.9144], ["O", "2i", 0.224, 0.0523, 0.1248], ["O", "2i", 0.259, 0.5725, 0.0921], ["O", "2i", 0.47, 0.8167, 0.1766], ["N", "2i", 0.054, 0.6396, 0.7768], ["N", "2i", 0.1135, 0.2992, 0.2631], ["N", "2i", 0.126, 0.553, 0.3423], ["N", "2i", 0.2231, 0.4107, 0.3337], ["H", "2i", 0.0586, 0.6744, 0.0537], ["H", "2i", 0.1427, 0.3674, 0.025], ["H", "2i", 0.1109, 0.9125, 0.3318], ["H", "2i", 0.1918, 0.8299, 0.8705], ["H", "2i", 0.1959, 0.1166, 0.1851], ["H", "2i", 0.2129, 0.1436, 0.4757], ["H", "2i", 0.3032, 0.5007, 0.526], ["H", "2i", 0.323, 0.0321, 0.8822], ["H", "2i", 0.3101, 0.9625, 0.1461], ["H", "2i", 0.3416, 0.4812, 0.9061], ["H", "2i", 0.3635, 0.0556, 0.6455], ["H", "2i", 0.4163, 0.7369, 0.6679], ["H", "2i", 0.4804, 0.6019, 0.812], ["S", "2i", 0.2196, 0.3371, 0.7389]], "relaxed_in": "r²SCAN+rVV10", "starting_structure": "a measured one from the Crystallography Open Database"}, "ground_state": {"method": "r²SCAN+rVV10", "program": "our DFT code", "energy_above_hull_meV_per_atom": 218, "magnetic_order": "none"}, "notes_on_the_results": {"notes": ["What a shell has below the lowest energy that is counted, as in the 2s bands of N, O and F, is left out, so its count can be short. That limit may run through a band here, so the marks and centres of N 2p may depend on it.", "The remaining notes are on the crystal's structure and ground state.", "Its volume ends 6% smaller than in the measured structure from which it began. The calculation leaves out thermal and zero-point expansion."]}, "run_times": {"this_property": ["Our DFT code, r²SCAN+rVV10 single point with density of states (65 atoms, 48 k-points, 360-point k-mesh for the density of states): 8.0 min on 16 vCPUs (Intel Xeon)."]}}